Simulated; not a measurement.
{"formula": "Li4InRh3O8", "space_group": "R-3m", "property": "spin–orbit splittings at the band edges", "method": {"name": "r²SCAN with spin–orbit coupling", "program": "dft", "known_error": "In our tests on 11 semiconductors with no atom heavier than tellurium, r²SCAN's split-off energies were typically 5% under the measured ones (in Carrier and Wei, arXiv:cond-mat/0403409), while its gaps are usually too narrow, and its spin splittings have had only one test against measurement (Sakano et al., arXiv:1205.3005)."}, "notes": ["The bands, and so the gap, were made self-consistent with spin–orbit coupling, with no atom moved.", "The crystal has an inversion, which with time reversal keeps every level twofold, so no band's spins are split.", "Coordinates of k are in the reciprocal axes of the conventional cell.", "The remaining notes are on the crystal's structure and ground state.", "The gap of an oxide of Zn, Cd, In or tetravalent Sn in r²SCAN is often half the real one."], "values": {"r²SCAN_gap_without_the_coupling_eV": 1.78, "r²SCAN_gap_with_the_coupling_eV": 1.78, "valence_top_at": "zone-boundary point k = (0, 0.5, 1)", "conduction_bottom_at": "zone-boundary point k = (0, 0.5, 1)", "valence_spin_splitting_meV": 0, "valence_spin_splitting_coefficient_α_eV_Å": 0, "conduction_spin_splitting_meV": 0, "conduction_spin_splitting_coefficient_α_eV_Å": 0}, "structure": {"cell": {"a": 6.12, "c": 14.411}, "sites": [["Li", "3a", 0, 0, 0], ["Li", "9e", 0.5, 0, 0], ["In", "3b", 0, 0, 0.5], ["Rh", "9d", 0.5, 0, 0.5], ["O", "6c", 0, 0, 0.2411], ["O", "18h", 0.1606, 0.8394, 0.0875]], "relaxed_in": "r²SCAN", "starting_structure": "a calculated one from the Alexandria database"}, "ground_state": {"method": "r²SCAN", "program": "dft", "energy_above_hull_meV_per_atom": 15, "magnetic_order": "none"}, "notes_on_the_results": {"notes": ["Without the coupling, neither edge is a threefold level that lies clear of the other bands, so no split-off energy is given."]}, "run_times": {"this_property": ["r²SCAN+SOC single point with band energies (16 atoms, 4×4×4 k-mesh, with a search for the band edges over many further k-points): 8 s on 16 vCPUs (Intel Xeon)."]}}